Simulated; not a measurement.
{"series": "P adatoms on faces of Rh", "what_changes": "the face", "about": "These values are gathered from the members' own records, and the series may have further members that aren't given here. A pair of members is compared in the methods that have both. The methods disagree on it if two put it in opposite orders, each by more than any stated margin, and it's otherwise too close to tell if one is within that margin. Signs are counted likewise. A percentage is null where the mean size is within the margin. Agreement between methods doesn't show that they're right.", "quantities": [{"quantity": "barrier for hopping, in the easiest direction, in eV", "methods_and_checks": ["Plane-wave PAW in the DFT code. Sites and paths were searched on a learned potential that was corrected to each member's first method, and were converged in every semilocal one, while any hybrid's values are single points. A barrier for hopping is the highest saddle on the lowest route that was found from the adatom's lowest site to a copy of it, less that site's energy. On flat faces, mostly of metals, r²SCAN+rVV10's barriers have a median error of 26% against 87 measurements, which misses our mark of 20%."], "members": [{"member": "Rh(100)", "note": "Its own record lists a doubt.", "r²SCAN+rVV10": 1.421, "PBEsol": 1.466, "RPBE": 1.297}, {"member": "Rh(110)", "note": "Its own record lists a doubt.", "PBEsol": 0.322, "r²SCAN+rVV10": 0.27, "RPBE": 0.254}, {"member": "Rh(111)", "note": "Its own record lists a doubt.", "PBEsol": 0.44, "r²SCAN+rVV10": 0.465, "RPBE": 0.431}], "agreement": {"margin": 0.02, "all methods": {"on_each_member's_sign": {"agree": 3, "disagree": 0}, "on_each_pair's_order": {"agree": 3, "disagree": 0}}, "PBEsol against r²SCAN+rVV10": {"on_each_member's_sign": {"agree": 3, "disagree": 0}, "on_each_pair's_order": {"agree": 3, "disagree": 0}, "mean_difference": 0.024, "mean_absolute_difference_as_percent_of_the_mean_size": 5.7, "mean_absolute_difference_in_changes_between_members_as_percent_of_their_mean_size": 6.7}, "RPBE against r²SCAN+rVV10": {"on_each_member's_sign": {"agree": 3, "disagree": 0}, "on_each_pair's_order": {"agree": 3, "disagree": 0}, "mean_difference": -0.058, "mean_absolute_difference_as_percent_of_the_mean_size": 8.1, "mean_absolute_difference_in_changes_between_members_as_percent_of_their_mean_size": 9.4}}}, {"quantity": "adsorption energy, in eV", "methods_and_checks": ["Plane-wave PAW in the DFT code. Sites and paths were searched on a learned potential that was corrected to each member's first method, and were converged in every semilocal one, while any hybrid's values are single points. An adsorption energy is from the clean slab and the free atom, and is negative where the atom binds. Against 26 measured adsorption energies of metal atoms, nearly all on metals, r²SCAN+rVV10's median error is 26% (0.53 eV; always guessing the measured median gives 15%), and it binds too strongly in 21. That misses our mark of 10%."], "members": [{"member": "Rh(100)", "note": "Its own record lists a doubt.", "r²SCAN+rVV10": -6.619, "PBEsol": -6.913, "RPBE": -5.835}, {"member": "Rh(110)", "note": "Its own record lists a doubt.", "PBEsol": -6.633, "r²SCAN+rVV10": -6.139, "RPBE": -5.48}, {"member": "Rh(111)", "note": "Its own record lists a doubt.", "PBEsol": -6.062, "r²SCAN+rVV10": -5.747, "RPBE": -5.104}], "agreement": {"margin": 0.02, "all methods": {"on_each_member's_sign": {"agree": 3, "disagree": 0}, "on_each_pair's_order": {"agree": 3, "disagree": 0}}, "PBEsol against r²SCAN+rVV10": {"on_each_member's_sign": {"agree": 3, "disagree": 0}, "on_each_pair's_order": {"agree": 3, "disagree": 0}, "mean_difference": -0.368, "mean_absolute_difference_as_percent_of_the_mean_size": 6.0, "mean_absolute_difference_in_changes_between_members_as_percent_of_their_mean_size": 22.9}, "RPBE against r²SCAN+rVV10": {"on_each_member's_sign": {"agree": 3, "disagree": 0}, "on_each_pair's_order": {"agree": 3, "disagree": 0}, "mean_difference": 0.695, "mean_absolute_difference_as_percent_of_the_mean_size": 11.3, "mean_absolute_difference_in_changes_between_members_as_percent_of_their_mean_size": 16.2}}}]}